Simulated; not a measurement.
{"film": "amorphous Ga–Zn oxide (Ga:Zn = 1:5)", "defect": "one added H", "series": "Added H atoms in amorphous Ga–Zn oxide (Ga:Zn = 1:5), from site to site", "method": "Plane-wave PAW DFT in our DFT code, at the one k-point (¼, ¼, ¼) and at the film's own fixed lattice. r²SCAN found the structures, with the middle of a smooth cutoff at 330 eV in the searches and then at 540 eV. HSE06, DD-PBE0 and HISS are single points at those structures, at 510 eV. DD-PBE0 has 1/ε∞ = 0.288 of exact exchange, by the film's calculated ε∞, and HISS is a double range-separated hybrid. An even number of electrons was relaxed without spin, and then tested for a lower magnetic state in r²SCAN, but in the hybrids only at saddles with a narrow gap. \"HSE06, relaxed\" is no single point, but has each structure converged again in HSE06. At each charge DFT relaxed starting structures about the site, and for a full shell that stayed there a learned potential proposed more. The lowest form at the site was taken, which needn't be the lowest in the cell. Where hops were searched, it then settled, step by step, into any lower minimum that it reaches with its electrons kept, either over less than 0.2 eV or, if that minimum is no hop away, by a way no higher than its lowest hop. Values are for the settled form unless they say otherwise. H was searched throughout one sphere, of radius 3.5 Å about an O, so its forms lie at different places. At +1 it's a hydroxyl. At −1 it was searched as H⁻ on metal, and separately as a hydroxyl beside two electrons that metals trap within 4.2 Å of the H, and a level takes the lower of those in each method unless it says otherwise. That second search mostly began by drawing two metals together as the O between them made way. It had no learned potential, hops or settling, so how fast its form arises is unknown, and charge 0 wasn't started from it. A hop moves an O or H by over 1.5 Å to another site, or changes what an H is bonded to. It keeps any trapped electrons at every minimum and saddle on its way, and in r²SCAN has a barrier back of at least 0.15 eV. Its barrier is r²SCAN's highest saddle over the start, with no zero-point energy or correction for images. Where it has several, those within 0.1 eV of that one were tested too, and some lower ones, as where its prefactor is large. Its rate adds the waiting time over any of them that lengthens the wait by a quarter or more in some method. An untested one may still be the slowest. A rate is along that one way, and counts no time in any minimum but the start. A hop's end may fall further. A single hop may be undone, so these aren't the activation energies of diffusion. Climbing-image nudged elastic bands (NEBs) ran towards the likeliest neighbouring minima. A saddle was sought at each hump, and any that converged was relaxed down both sides, until saddles, or NEBs with no hump, joined the two ends, or a few rounds had run. The lowest hops found are given, with each sort of end in turn. Rates are from harmonic transition-state theory with quantum modes and no thermal expansion, times Skodje and Truhlar's tunnelling factor for a parabolic barrier. A prefactor is one saddle's rate divided by exp(−barrier/kT), so it includes the zero-point energy, which the barrier leaves out. Every method's rate has r²SCAN's prefactor, in which any other mode within 15 cm⁻¹ of zero counts as 15. The modes are the whole cell's, at the lower cutoff. Structures and charges are r²SCAN's. In, Ga and Zn count as bonded to O within 2.65, 2.35 and 2.5 Å, and to H within 2.45, 2.2 and 2.25. A bond to O is broken or made if it passes that by 0.15 Å on both sides. Coordinates are in Å from the O, the vacant site, the H or the middle of two H.", "film's_making": "The film is modelled by 7 cubic, periodic and stoichiometric cells of 150 atoms, with no surface and no hydrogen of their own. A learned potential cooled each from a melt, at 30 K/ps from 1,900 to 700 K, at no pressure. Most compositions were cooled more slowly, but those like this one then tend to crystallise. 1 more of this film's cells was dropped for beginning to crystallise. r²SCAN relaxed the cells to zero pressure, though a cube keeps a shear stress of about 1 GPa, and aged them: it put a vacancy (neutral, and +2) or a proton at each O, or a hydride beside each metal atom, relaxed, undid that and relaxed again, and kept any form that was over 0.04 eV lower with no O–O or metal–metal bond. A wider search can still find lower ones. A sputtered or ALD film isn't made so, and its structure may differ.", "known_errors": "At 34 sites r²SCAN's search was repeated with twice the effort and another seed. Of their 50 lowest barriers, 37 stayed within 0.05 eV. The rest moved by a median of 24%, and three several-fold, mostly as the defect began in another form. At the full cutoff and with opposite finite differences, 12 hops' r²SCAN prefactors moved by 0.08 of a decade (root mean square; 20%), but the harmonic approximation itself wasn't tested. Converged again in cells eight times as large, in r²SCAN at the lower cutoff, 61 barriers moved by 0.10 eV (root mean square; 12% of their mean), and most where the defect rearranges the film widely. Nine more had saddles whose filled level lay over r²SCAN's conduction edge or within 0.3 eV of it, and at least four of those ionised. Even with their electrons kept at the defect, the nine fell by 25% on average (17% in HSE06 at those structures), and two by over 75%. At the same structures, 31 r²SCAN barriers differed in VASP by 0.05 eV (root mean square; 6%). Against the RPA at the same structures, 36 barriers of defects with H were on average 12% lower in r²SCAN, and 7 to 8% in HSE06 and DD-PBE0, while HISS's scattered by 12%. For 24 of bare vacancies, the root mean square difference was 5% in HSE06 and DD-PBE0, 10% in r²SCAN and 14% in HISS. ", "lab_check": "We found no measurement of single hops in a film, or of H⁻'s, so only H⁺'s long-range diffusion was tested. For H⁺ in crystalline In₂O₃, HSE06's diffusivity at 450 °C was 6 times the measured one, within our bar of 30 times, but its activation energy was 44% (0.21 eV) too high, which misses our bar of 25%. In amorphous InGaZnO₄, HSE06's diffusivity (a geometric mean of eight cells) was off from four measured ones by a factor of 12 (from the logarithms' root mean square), within the bar of 30, being about 12 times too low at 100 °C and 19 times too high at 400. Its activation energy was 54% (0.44 eV) over the slope through those four, which misses the bar of 25%, and the other methods' were 46 to 68% over. The search was widened after the first comparison, in which HSE06 had a factor of 14 and 61%. The four are from one study, by way of a later paper's figure, of films rich in H whose ratio we took to be 1:1:1, and don't lie on one line: deuterium's slope up to 200 °C is 0.89 eV, and H's from 300 °C is 1.29. In crystalline ZnO, where we set no bar as measured slopes disagree, HSE06's diffusivity at 300 °C was about 85 times two measured ones, which traps may lower. Models of films' anneals and transistors' drift that were built on like calculations have missed their tests against measurements.", "cell": {"atoms": "Ga12 Zn60 O78", "side_Å": 12.34, "film's_density_g/cm³": 5.27}, "site": "cell 5, site 116, an O that was chosen at random, apart from its cell's others", "charges": [{"charge": "+1", "start": {"hydrogen_is": "a hydroxyl", "hydrogen": [{"nearest_O_Å": 1.012, "next_O_Å": 1.61, "between_those_O_Å": 2.61, "nearest_O's_metals": "Ga at 1.90 Å (4 O), Zn at 2.08 Å (4 O), Zn at 2.26 Å (5 O)", "Bader_charge_e": 0.63}]}, "search": "35 relaxations at neighbouring places, 63 NEBs and 73 saddles", "hops": [{"hop": "the proton moves to another O", "saddles_on_the_way": 2, "H_moves_Å": [2.26], "film's_change": {"furthest_move": "Zn by 1.36 Å", "move_over_0.5_Å": "1 Zn and 2 O", "bonds_broken": "1 Zn–O", "bonds_made": "2 Zn–O"}, "saddle": {"its_unstable_mode_moves_most": "H", "hydrogen": [{"nearest_O_Å": 1.176, "next_O_Å": 1.31, "between_those_O_Å": 2.46, "nearest_O's_metals": "Ga at 1.87 Å (4 O), Zn at 1.94 Å (4 O), Zn at 2.15 Å (4 O)", "Bader_charge_e": 0.61}], "atoms_within_3.5_Å_of_the_moving_H_xyz": "H 0.00 0.00 0.00; O 0.64 -0.93 -0.34; O -0.81 0.78 0.66; Zn -1.05 -1.80 -0.75; Ga 1.55 -1.11 1.28; Zn -0.28 0.45 2.56; O 1.83 0.66 1.82; Zn -0.94 2.59 0.05; Zn 1.90 2.11 0.48; Zn -2.74 0.21 0.95; O 2.21 1.38 -1.29; O 0.17 -1.68 2.38; O -1.24 -0.78 -2.59; O -2.79 -1.42 -0.11; Zn 1.95 -1.75 -1.84; O -1.13 2.41 -1.89; Zn -2.30 0.86 -2.21; Zn 0.86 2.50 -2.17", "imaginary_wavenumber_cm⁻¹": 870}, "end": {"hydrogen_is": "a hydroxyl", "hydrogen": [{"nearest_O_Å": 0.969, "next_O_Å": 2.59, "between_those_O_Å": 3.38, "nearest_O's_metals": "Zn at 2.04 Å (4 O), Zn at 2.06 Å (4 O), Zn at 2.08 Å (5 O)", "Bader_charge_e": 0.57}]}, "end_over_the_start_eV": {"r²SCAN": 0.05, "HSE06": 0.06, "DD-PBE0": 0.05, "HISS": 0.02, "HSE06, relaxed": 0.07}, "barrier_eV": {"r²SCAN": 0.52, "HSE06": 0.52, "DD-PBE0": 0.53, "HISS": 0.56, "HSE06, relaxed": 0.53}, "barrier's_range_across_methods": {"eV": 0.04, "percent_of_their_mean": 8}, "zero-point_change_eV": -0.13, "rates": {"100 °C": {"prefactor_THz": 350.0, "log10_of_the_rate_per_second": {"r²SCAN": 7.6, "HSE06": 7.5, "DD-PBE0": 7.4, "HISS": 7.0, "HSE06, relaxed": 7.4}, "range_in_decades": 0.6, "H's_rate_over_D's": 3.9}, "250 °C": {"prefactor_THz": 110.0, "log10_of_the_rate_per_second": {"r²SCAN": 9.1, "HSE06": 9.0, "DD-PBE0": 9.0, "HISS": 8.7, "HSE06, relaxed": 9.0}, "range_in_decades": 0.4, "H's_rate_over_D's": 2.6}, "400 °C": {"prefactor_THz": 66.0, "log10_of_the_rate_per_second": {"r²SCAN": 10.0, "HSE06": 9.9, "DD-PBE0": 9.9, "HISS": 9.7, "HSE06, relaxed": 9.9}, "range_in_decades": 0.3, "H's_rate_over_D's": 2.1}}}, {"hop": "the proton moves to another O", "saddles_on_the_way": 3, "at_the_highest": "H turns on its O", "H_moves_Å": [3.51], "film's_change": {"furthest_move": "O by 0.65 Å", "move_over_0.5_Å": "2 O and 1 Zn", "bonds_broken": "2 Zn–O", "bonds_made": "2 Zn–O"}, "saddle": {"its_unstable_mode_moves_most": "H", "hydrogen": [{"nearest_O_Å": 0.967, "next_O_Å": 2.46, "between_those_O_Å": 2.79, "nearest_O's_metals": "Ga at 1.88 Å (4 O), Zn at 2.03 Å (4 O)", "Bader_charge_e": 0.53}], "atoms_within_3.5_Å_of_the_moving_H_xyz": "H 0.00 0.00 0.00; O -0.01 -0.75 0.61; Zn -1.85 1.07 -0.43; Ga 1.72 -1.38 0.21; Zn -0.55 0.20 2.31; O 1.73 -0.77 -1.57; O 1.76 1.79 0.33; O -1.42 1.65 1.41; O -1.60 -0.17 -2.05; Zn 1.90 1.21 -1.53; Zn 0.16 -1.20 -2.56; Zn 0.23 2.79 1.45; O 2.99 -0.71 1.26; O 1.09 1.17 3.03; O -0.70 -2.84 -1.84", "imaginary_wavenumber_cm⁻¹": 268}, "end": {"hydrogen_is": "a hydroxyl", "hydrogen": [{"nearest_O_Å": 0.982, "next_O_Å": 1.94, "between_those_O_Å": 2.8, "nearest_O's_metals": "Zn at 1.99 Å (4 O), Zn at 2.02 Å (4 O), Zn at 2.04 Å (4 O)", "Bader_charge_e": 0.58}]}, "end_over_the_start_eV": {"r²SCAN": 0.39, "HSE06": 0.42, "DD-PBE0": 0.42, "HISS": 0.44}, "barrier_eV": {"r²SCAN": 0.73, "HSE06": 0.77, "DD-PBE0": 0.78, "HISS": 0.8, "HSE06, relaxed": 0.78}, "barrier's_range_across_methods": {"eV": 0.07, "percent_of_their_mean": 9}, "zero-point_change_eV": -0.02, "rates": {"100 °C": {"prefactor_THz": 16.0, "log10_of_the_rate_per_second": {"r²SCAN": 3.3, "HSE06": 2.8, "DD-PBE0": 2.7, "HISS": 2.4, "HSE06, relaxed": 2.7}, "range_in_decades": 0.9, "H's_rate_over_D's": 1.1}, "250 °C": {"prefactor_THz": 18.0, "log10_of_the_rate_per_second": {"r²SCAN": 6.2, "HSE06": 5.8, "DD-PBE0": 5.7, "HISS": 5.5, "HSE06, relaxed": 5.8}, "range_in_decades": 0.7, "H's_rate_over_D's": 1.1}, "400 °C": {"prefactor_THz": 19.0, "log10_of_the_rate_per_second": {"r²SCAN": 7.8, "HSE06": 7.5, "DD-PBE0": 7.4, "HISS": 7.3, "HSE06, relaxed": 7.5}, "range_in_decades": 0.5, "H's_rate_over_D's": 1.1}}, "notes": ["At the end, relaxing in HSE06 led to another structure, with a move of 0.6 Å, so that has no value."]}, {"hop": "the proton moves to another O", "saddles_on_the_way": 2, "at_the_highest": "a rearrangement on the way", "H_moves_Å": [1.67], "film's_change": {"furthest_move": "Zn by 1.54 Å", "move_over_0.5_Å": "2 Zn and 2 O", "bonds_broken": "2 Zn–O", "bonds_made": "4 Zn–O"}, "saddle": {"its_unstable_mode_moves_most": "H", "hydrogen": [{"nearest_O_Å": 0.98, "next_O_Å": 2.13, "between_those_O_Å": 2.95, "nearest_O's_metals": "Ga at 1.91 Å (4 O), Zn at 2.04 Å (4 O), Zn at 2.36 Å (5 O)", "Bader_charge_e": 0.61}], "atoms_within_3.5_Å_of_the_moving_H_xyz": "H 0.00 0.00 0.00; O 0.46 0.49 -0.72; O -0.03 -0.17 2.12; Zn 0.87 2.21 0.31; O -0.94 -2.23 0.01; Ga 2.16 -0.26 -1.16; Ga -0.29 -1.93 1.69; Zn -1.11 1.91 -1.75; Zn 0.21 -2.57 -1.49; O -0.88 2.94 0.05; O -2.85 0.26 1.23; O 2.10 -2.10 -1.03; Zn 1.57 0.59 2.81; Zn -2.57 1.99 0.60; O 2.05 2.22 1.75", "imaginary_wavenumber_cm⁻¹": 102}, "end": {"hydrogen_is": "a hydroxyl", "hydrogen": [{"nearest_O_Å": 0.993, "next_O_Å": 1.78, "between_those_O_Å": 2.75, "nearest_O's_metals": "Ga at 1.91 Å (4 O), Zn at 1.99 Å (4 O)", "Bader_charge_e": 0.62}]}, "end_over_the_start_eV": {"r²SCAN": 0.51, "HSE06": 0.54, "DD-PBE0": 0.53, "HISS": 0.53, "HSE06, relaxed": 0.54}, "barrier_eV": {"r²SCAN": 0.8, "HSE06": 0.87, "DD-PBE0": 0.87, "HISS": 0.88, "HSE06, relaxed": 0.86}, "barrier's_range_across_methods": {"eV": 0.08, "percent_of_their_mean": 10}, "zero-point_change_eV": 0.0, "other_saddles_that_slow_it": [{"over_r²SCAN's_highest_eV": {"r²SCAN": -0.01, "HSE06": -0.02, "DD-PBE0": 0.0, "HISS": 0.05}, "imaginary_wavenumber_cm⁻¹": 493, "zero-point_change_eV": -0.1, "prefactor_THz": {"100 °C": 55.0, "250 °C": 24.0, "400 °C": 16.0}}], "rates": {"100 °C": {"prefactor_THz": 6.0, "log10_of_the_rate_per_second": {"r²SCAN": 2.0, "HSE06": 1.1, "DD-PBE0": 1.0, "HISS": 0.7, "HSE06, relaxed": 1.1}, "range_in_decades": 1.3, "H's_rate_over_D's": 1.1}, "250 °C": {"prefactor_THz": 6.8, "log10_of_the_rate_per_second": {"r²SCAN": 5.1, "HSE06": 4.4, "DD-PBE0": 4.4, "HISS": 4.1, "HSE06, relaxed": 4.4}, "range_in_decades": 1.0, "H's_rate_over_D's": 1.1}, "400 °C": {"prefactor_THz": 7.5, "log10_of_the_rate_per_second": {"r²SCAN": 6.8, "HSE06": 6.3, "DD-PBE0": 6.2, "HISS": 6.0, "HSE06, relaxed": 6.3}, "range_in_decades": 0.8, "H's_rate_over_D's": 1.2}}, "notes": ["Its rates, and H's over D's (in r²SCAN), count the other saddle given too, while the barrier and the prefactor beside them are those of r²SCAN's highest alone. A height over it is from single points at both saddles, as the search left them, with spin tested only at a narrow gap. Relaxed HSE06 takes HSE06's."]}], "notes": ["It also shifts to and from a neighbouring place, over less than 0.2 eV and with too low a barrier back to count as a hop."]}, {"charge": "−1", "start": {"hydrogen_is": "H on metal", "hydrogen": [{"nearest_O_Å": 2.613, "its_metals": "Zn at 1.69 Å (3 O), Zn at 2.02 Å (4 O)", "Bader_charge_e": -0.48}]}, "search": "22 relaxations at neighbouring places, 17 NEBs and 23 saddles", "ionising": "It can give electrons to the conduction band, as it becomes a hydroxyl. In r²SCAN the lowest such way found has its top 1.46 eV over the start. That is only an upper bound, and has no rate, since the band lies well over its true edge at this k-point.", "hops": [{"hop": "H moves among the metals", "saddles_on_the_way": 1, "H_moves_Å": [1.93], "film's_change": {"furthest_move": "O by 2.40 Å", "move_over_0.5_Å": "3 O and 2 Zn", "bonds_broken": "4 Zn–O", "bonds_made": "4 Zn–O"}, "saddle": {"its_unstable_mode_moves_most": "H", "hydrogen": [{"nearest_O_Å": 2.689, "its_metals": "Zn at 1.68 Å (3 O), Zn at 2.01 Å (4 O), Zn at 2.03 Å (3 O)", "Bader_charge_e": -0.46}], "atoms_within_3.5_Å_of_the_moving_H_xyz": "H 0.00 0.00 0.00; Zn -1.02 0.52 -1.22; Zn -0.29 -1.23 1.56; Zn 1.62 0.61 -1.06; O 0.36 0.96 -2.49; O 1.02 -2.38 0.77; O -2.09 -0.25 1.88; O 1.20 -0.62 2.70; O 2.90 -0.67 -0.54; O -2.36 1.79 -0.63; Zn 2.60 -1.26 1.28; O -2.53 -0.53 -2.02; Zn -2.60 1.61 1.25; O 2.42 2.25 -0.51; Zn -2.46 -2.07 -0.95; Zn 1.53 1.25 2.74; O 0.75 2.83 1.86", "imaginary_wavenumber_cm⁻¹": 44}, "end": {"hydrogen_is": "H on metal", "hydrogen": [{"nearest_O_Å": 2.696, "its_metals": "Zn at 1.72 Å (3 O), Zn at 1.77 Å (4 O), Zn at 2.18 Å (3 O)", "Bader_charge_e": -0.46}]}, "end_over_the_start_eV": {"r²SCAN": 0.5, "HSE06": 0.52, "DD-PBE0": 0.52, "HISS": 0.47, "HSE06, relaxed": 0.52}, "barrier_eV": {"r²SCAN": 0.82, "HSE06": 0.87, "DD-PBE0": 0.87, "HISS": 0.82, "HSE06, relaxed": 0.87}, "barrier's_range_across_methods": {"eV": 0.05, "percent_of_their_mean": 6}, "zero-point_change_eV": 0.02, "rates": {"100 °C": {"prefactor_THz": 5.0, "log10_of_the_rate_per_second": {"r²SCAN": 1.6, "HSE06": 1.0, "DD-PBE0": 0.9, "HISS": 1.6, "HSE06, relaxed": 0.9}, "range_in_decades": 0.7, "H's_rate_over_D's": 1.0}, "250 °C": {"prefactor_THz": 6.2, "log10_of_the_rate_per_second": {"r²SCAN": 4.9, "HSE06": 4.4, "DD-PBE0": 4.4, "HISS": 4.9, "HSE06, relaxed": 4.4}, "range_in_decades": 0.5, "H's_rate_over_D's": 1.0}, "400 °C": {"prefactor_THz": 6.9, "log10_of_the_rate_per_second": {"r²SCAN": 6.7, "HSE06": 6.3, "DD-PBE0": 6.3, "HISS": 6.7, "HSE06, relaxed": 6.3}, "range_in_decades": 0.4, "H's_rate_over_D's": 1.0}}}, {"hop": "H moves among the metals", "saddles_on_the_way": 1, "H_moves_Å": [5.85], "film's_change": {"furthest_move": "Zn by 0.96 Å", "move_over_0.5_Å": "1 Zn", "bonds_broken": "1 Zn–O", "bonds_made": "1 Zn–O"}, "saddle": {"its_unstable_mode_moves_most": "H", "hydrogen": [{"nearest_O_Å": 2.157, "its_metals": "Zn at 1.66 Å (3 O), Zn at 1.96 Å (3 O), Zn at 2.18 Å (4 O)", "Bader_charge_e": -0.38}], "atoms_within_3.5_Å_of_the_moving_H_xyz": "H 0.00 0.00 0.00; Zn -1.34 0.97 0.17; Zn 1.30 1.41 0.41; O -0.72 -1.10 1.71; Zn 0.28 0.48 -2.11; O -0.03 2.04 -0.89; O 2.35 0.02 1.27; O 2.09 0.00 -1.67; Ga 2.51 -1.03 -0.20; O 1.26 -2.44 -0.14; O -2.97 -0.04 -0.30; Ga -0.02 -2.72 1.25; Zn -2.49 -1.51 0.87; O -1.36 -0.32 -2.86", "imaginary_wavenumber_cm⁻¹": 284}, "end": {"hydrogen_is": "H on metal", "hydrogen": [{"nearest_O_Å": 2.413, "its_metals": "Ga at 1.66 Å (4 O), Zn at 1.76 Å (4 O)", "Bader_charge_e": -0.5}]}, "end_over_the_start_eV": {"r²SCAN": 0.49, "HSE06": 0.52, "DD-PBE0": 0.55, "HISS": 0.64, "HSE06, relaxed": 0.52}, "barrier_eV": {"r²SCAN": 1.82, "HSE06": 1.84, "DD-PBE0": 1.86, "HISS": 1.87, "HSE06, relaxed": 1.84}, "barrier's_range_across_methods": {"eV": 0.05, "percent_of_their_mean": 3}, "zero-point_change_eV": 0.03, "rates": {"100 °C": {"prefactor_THz": 20.0, "log10_of_the_rate_per_second": {"HSE06": -11.6, "DD-PBE0": -11.8, "HISS": -12.0, "HSE06, relaxed": -11.6}, "range_in_decades": 0.4, "H's_rate_over_D's": 1.2}, "250 °C": {"prefactor_THz": 26.0, "log10_of_the_rate_per_second": {"HSE06": -4.3, "DD-PBE0": -4.5, "HISS": -4.6, "HSE06, relaxed": -4.3}, "range_in_decades": 0.3, "H's_rate_over_D's": 1.2}, "400 °C": {"prefactor_THz": 30.0, "log10_of_the_rate_per_second": {"HSE06": -0.3, "DD-PBE0": -0.4, "HISS": -0.6, "HSE06, relaxed": -0.3}, "range_in_decades": 0.2, "H's_rate_over_D's": 1.2}}, "notes": ["At the saddle, in r²SCAN, the highest filled level lies over the conduction edge or within 0.3 eV of it, so in a larger cell the band may take its electrons."]}]}], "note_on_the_runs": "A run of rough relaxations has up to four, with the time of all and the steps of the longest.", "run_times": ["rough r²SCAN relaxations of a search, in our DFT code, 16 runs (151 atoms): 147 to 1,396 s each on 4 vCPUs (AMD EPYC, Intel Xeon).", "rough r²SCAN bands, with their saddles and descents, in our DFT code, 32 runs (151 atoms): 254 to 4,276 s each on 8 vCPUs (AMD EPYC, Intel Xeon).", "rough r²SCAN bands, with their saddles and descents, in our DFT code, 48 runs (151 atoms): 136 to 8,149 s each on 4 vCPUs (AMD EPYC, Intel Xeon).", "r²SCAN saddle search and single point, in our DFT code, 6 runs (151 atoms): 146 to 605 s each on 8 vCPUs (AMD EPYC, Intel Xeon).", "single points in HSE06, DD-PBE0, HISS, with the search for lower states, in our DFT code, 5 runs (151 atoms): 488 to 5,069 s each on 16 vCPUs (AMD EPYC 9755, AMD EPYC 9R45, Intel Xeon 6975P-C).", "HSE06 saddle search and single point, in our DFT code, 4 runs (151 atoms): 22 to 35 s each on one H100.", "r²SCAN relaxation and single point, in our DFT code, 5 runs (151 atoms): 218 to 336 s each on 8 vCPUs (Intel Xeon).", "single points in HSE06, DD-PBE0, HISS, with the search for lower states, in our DFT code, 5 runs (151 atoms): 34 to 44 s each on one H100.", "HSE06 relaxation and single point, in our DFT code, 4 runs (151 atoms): 500 to 1,197 s each on 16 vCPUs (Intel Xeon 6975P-C, Intel Xeon Platinum 8259CL, Intel Xeon Platinum 8488C).", "the whole cell's rough r²SCAN force constants, by finite differences, in our DFT code, 5 runs (151 atoms): 134 to 192 s each on one H100.", "the whole cell's rough r²SCAN force constants, by finite differences, in our DFT code, 3 runs (151 atoms): 2,337 to 3,712 s each on 16 vCPUs (AMD EPYC 9R45, Intel Xeon 6975P-C).", "HSE06 relaxation and single point, in our DFT code (151 atoms): 19 s on one H100.", "HSE06 saddle search and single point, in our DFT code (151 atoms): 656 s on 16 vCPUs (Intel Xeon 6975P-C).", "single points in r²SCAN, HSE06, DD-PBE0, HISS, with the search for lower states, in our DFT code, 2 runs (151 atoms): 41 to 70 s each on one H100."]}